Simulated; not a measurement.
{"formula": "Ba4Ga2O7", "space_group": "P2_1/c", "property": "large polarons", "method": {"name": "r²SCAN, by Fröhlich's model and Feynman's solution of it, from the band masses, the Born charges and the vibrations at Γ", "program": "dft", "known_error": "In our tests on six simple semiconductors and halides, the electrons' coupling lay within 20% of the value that follows from measurements in five (listed by Devreese, arXiv:cond-mat/0004497) and was half of it in CuCl (whose measured phonon we took from memory), and holes, edges of d or f bands and compounds of Pb, Bi or Po weren't tested."}, "notes": ["Masses are in electron masses, at the polar phonons' energy from each band edge, and α is the Fröhlich coupling. The model leaves out short-range forces, which can trap a carrier whatever its α.", "Here k is in the reciprocal vectors of the cell that is given.", "The remaining notes are on the crystal's structure and ground state.", "The gap in r²SCAN is typically 20 to 30% too narrow, by our tests."], "caution": "Some of these results are doubtful; see the notes after them.", "structure": {"cell": {"a": 17.72, "b": 10.683, "c": 7.293, "beta": 98.77}, "sites": [["Ba", "4e", 0.0773, 0.0841, 0.6754], ["Ba", "4e", 0.0964, 0.7144, 0.5066], ["Ba", "4e", 0.2452, 0.2142, 0.9566], ["Ba", "4e", 0.2503, 0.5452, 0.7945], ["Ba", "4e", 0.4043, 0.7365, 0.5486], ["Ba", "4e", 0.4194, 0.1044, 0.6696], ["Ga", "4e", 0.0661, 0.0737, 0.2036], ["Ga", "4e", 0.2652, 0.5599, 0.299], ["Ga", "4e", 0.4106, 0.071, 0.187], ["O", "2a", 0, 0, 0], ["O", "4e", 0.0064, 0.6559, 0.1816], ["O", "4e", 0.1001, 0.5682, 0.8381], ["O", "4e", 0.1418, 0.1848, 0.1793], ["O", "4e", 0.1827, 0.5344, 0.4186], ["O", "4e", 0.2609, 0.0613, 0.6176], ["O", "4e", 0.2842, 0.7196, 0.2319], ["O", "4e", 0.3445, 0.1773, 0.2837], ["O", "4e", 0.3524, 0.0023, 0.9682], ["O", "4e", 0.4254, 0.5638, 0.8481], ["O", "4e", 0.4946, 0.1603, 0.1497]], "relaxed_in": "r²SCAN", "starting_structure": "a measured one from the Crystallography Open Database"}, "values": {"electron_frohlich_coupling": null, "electron_polaron_binding_meV": null, "electron_polaron_mass_m_e": null, "hole_frohlich_coupling": null, "hole_polaron_binding_meV": null, "hole_polaron_mass_m_e": null, "mean_longitudinal_polar_phonon_meV": null}, "ground_state": {"method": "r²SCAN", "program": "dft", "energy_above_hull_meV_per_atom": 0, "magnetic_order": "none"}, "notes_on_the_results": {"notes": ["A polar vibration is so soft that the coupling depends on small errors in the forces. The lowest polar one lies at 16 cm⁻¹, and its kinetic energy is 85% Ba. Adding (2.5 meV)² to the square of each vibration's energy changes the coupling by more than our limit of 8%.", "ε∞ is 3.67 and ε₀ is 23.7, and 1/ε∞ − 1/ε₀, as a mean over directions, is 0.230. The longitudinal polar modes that screen most lie between 15 and 83 meV. One mean stands for them only roughly. Of all this, only ε∞ counts as a value.", "Electrons, at Γ: the conductivity mass is 0.41, and α uses ⟨√m⟩² = 0.41. Summed over the polar modes, α is 3.03, and with a mean phonon of 38 meV the length √(ħ/2mω) is 15.5 Å. The polaron is bound by 121 meV, and its mass is 0.78. None of these numbers for the electrons counts as a value, since they rest on that soft vibration.", "Holes, at a point near k = (0.16, 0, −0.16): the conductivity mass is 0.47, and α uses ⟨√m⟩² = 4.2. Summed over the polar modes, α is 9.59, and with a mean phonon of 38 meV the length √(ħ/2mω) is 4.9 Å. The polaron is bound by 485 meV, and its mass is 1.3. With the band's anisotropy, the coupling is taken to add to the polaron's mass as α = 4.20 would in a round band. By direction and band, the masses run from about 2.3 to 17 or more, so one mass stands for them only roughly. The polaron's binding and mass are unsure, since so strongly coupled a carrier may well trap itself and hop, which a large polaron's model doesn't describe. None of these numbers for the holes counts as a value, since they rest on that soft vibration, and since in some directions their band turns back short of the energy at which its mass is fitted, which can make the conductivity mass several times too light.", "The lowest vibration at Γ, at 16 cm⁻¹, is too near zero to tell whether the crystal would distort."]}, "run_times": {"this_property": ["r²SCAN DFPT Γ-point phonons, permittivity and Born charges with their ground state (78 atoms, 12 k-points, further k-points of its own for the field's response): 18 min on 16 vCPUs (AMD EPYC).", "r²SCAN single point with band energies, 2 runs (78 atoms, 12 k-points): 2.5 min (bands at 105 k-points) and 4.6 min (bands at 196 k-points) on 16 vCPUs (AMD EPYC).", "Together these used 6.6 vCPU-hours."]}}